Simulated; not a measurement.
{"material": "amorphous MgAl₂O₄", "defect": "W in place of Al", "method": "These results are calculated by density functional theory, in the hybrid HSE06 unless a key names another functional. The film is modelled by 6 periodic cells, with no surface, which were chosen from 8 for a low energy and a wide gap. First the learned potential PET-MAD-S 1.6 quenched them from the melt at about 60 K/ps, with springs to keep hot anions from pairing. r²SCAN then aged each by keeping whichever of over 100 local disturbances lowered it, and r²SCAN+rVV10 relaxed it to zero stress. Plain r²SCAN then relaxed its atoms once more. Each site is a random Al atom of a cell. The film only relaxes about the defect, and isn't melted or annealed with it, so an impurity that was there during growth may be bonded otherwise. Our plane-wave PAW DFT code relaxed each charge at fixed volume and spin, first in r²SCAN (500 eV) from distorted starts and from the neighbouring charges' structures, and then in HSE06 (450 eV) from the best of those, at the k-point (¼, ¼, ¼), with Γ too for the band edges. Spin–orbit coupling and zero-point motion are left out. Charged cells have Kumagai and Oba's correction, and vertical levels that of Gake et al., both in our own code, with the film's dielectric constants from perturbation theory in r²SCAN, at Γ in one to three of its cells.", "known_error": "In our tests, mostly on vacancies, H and main-group guests in oxides and nitrides, a site's thermodynamic level in HSE06 moved by 0.05 eV in VASP at the same structures (root mean square), by 0.2 in a cell four times as large, and by 0.2 with 60% more starts, which moved a mean of six sites by 0.1. Most hardly moved, and a few by 1 eV or more. Those starts moved HSE06's vertical levels by 0.4 eV, and formation energies in both HSE06 and r²SCAN by 0.2, apart from two sites in Si₃N₄. Where we compared them, HSE06's gaps of such cells lay from about 1.5 eV under measured ones (SiO₂ and AlN) to about 1 over (Nb₂O₅), so whether a level near an edge is in a real film's gap isn't settled.", "check_against_measurements": "In HSE06, eleven vertical levels in amorphous oxides were 0.9 eV from measured absorption, photoemission and detrapping energies (root mean square), which misses our bar of 0.6, though an absorption also has the attraction that these leave out. The error in a change was 1.2 eV, against 2.1 for predicting none. HSE06's thermodynamic levels in two silicate glasses failed against redox potentials in melts: under 80% of pairs were in order, and changes were worse than predicting none. A melt compensates each charge and these cells don't, and the errors follow the defect's charge, by about 1 eV for each unit.", "definitions": "A level is the Fermi level at which two relaxed charges are equal in energy, whatever barrier lies between them. A vertical level keeps the atoms of its first charge, and has no attraction between electron and hole. Each method's edges are its own highest filled and lowest empty levels of the same cell with nothing added. They can be tail states, and they and the film's own traps can lie on the miscoordinated atoms that a fast quench leaves. U is the level at which a charge gains an electron less that at which it loses one. It is given only at sites where every carrier is on or beside the defect, and the spin on the W changes in both steps with no bond between anions made or broken, so its mean needn't be the difference of the mean levels. A carrier counts as spread if under about half of it lies in a sphere of 15 atoms' volume. So small a cell can't hold a shallow, hydrogen-like state. A state with no unpaired electron is spin-restricted. Each method has its own state of each charge, which is the lowest that it found, except that one with a spread carrier has to be 0.7 eV lower to count, and one with a carrier trapped elsewhere 0.5 eV. Charges that weren't tried can be lower, as the film itself can trap further carriers. A bond is any contact within 0.45 Å of the covalent radii's sum that no third atom bridges at over 80°. Formation energies have the Fermi level at the method's own valence edge, and exchange atoms with bcc W and fcc Al. They leave out what the glass itself gained, where undoing the defect shows a gain. If the W held all the change, its formal valence would be the charge plus 3. An atom's spin or share is that in its Voronoi cell.", "charges_tried": ["+3", "+2", "+1", "0", "−1"], "site": "3 of 6", "place_angstrom": [9.44, 7.4, 2.66], "bonds_of_the_Al_that_was_there_in_r2scan": "O at 1.74, O at 1.75, O at 1.76, O at 1.79 Å", "the_host_cells_atoms_by_number_of_bonds_in_r2scan": {"Al": {"4": 21, "5": 7, "6": 2}, "Mg": {"4": 1, "5": 12, "6": 2}, "O": {"2": 1, "3": 33, "4": 24, "5": 2}}, "structure_before_relaxing_made_from_the_r2scan_host": {"lattice_angstrom": [[10.257, -0.256, -0.118], [-0.259, 10.876, 0.151], [-0.118, 0.155, 10.275]], "positions_angstrom": {"Al1": [0.08, 9.85, 8.34], "Al2": [6.68, 8.64, 2.42], "Al3": [3.93, 1.21, 4.32], "Al4": [9.48, 2.02, 6.4], "Al5": [6.28, 7.71, 5.24], "Al6": [9.36, 8.42, 5.81], "Al7": [4.27, 3.64, 5.58], "Al8": [3.64, 8.59, 7.14], "Al9": [1.14, 7.04, 7.9], "Al10": [1.78, 1.08, 2.44], "Al11": [5.8, 4.53, 0.41], "Al12": [5.27, 0.43, 6.73], "Al13": [1.16, 3.9, 8.46], "Al14": [3.77, 10.62, 1.13], "Al15": [3.07, 3.81, 2.87], "Al16": [6.64, 5.72, 3.09], "Al17": [9.56, 0.28, 4.12], "Al18": [2.87, 5.58, 10.23], "Al19": [6.79, 10.56, 4.98], "Al20": [8.69, 4.76, 9.25], "Al21": [5.14, 2.03, 1.68], "Al22": [5.71, 8.4, 9.66], "Al23": [7.99, 2.78, 1.18], "Al24": [7.28, 2.84, 4.12], "Al25": [9.57, 4.56, 3.01], "Al26": [2.18, 1.19, 9.65], "Al27": [8.18, 6.97, 7.84], "Al28": [7.14, -0.04, 0.46], "Al29": [7.73, 10.25, 8.13], "Mg30": [1.93, 0.37, 6.34], "Mg31": [3.72, 7.47, 2.18], "Mg32": [9.62, 1.3, 9.29], "Mg33": [0.47, 7.15, 0.47], "Mg34": [3.81, 6.49, 5.07], "Mg35": [9.17, 4.87, 5.99], "Mg36": [2.66, 8.81, 10.04], "Mg37": [5.04, 6.29, 7.92], "Mg38": [1.63, 9.12, 3.28], "Mg39": [6.68, 3.42, 6.85], "Mg40": [9.62, 10.1, 1.17], "Mg41": [0.87, 3.24, 1.13], "Mg42": [4.36, 3.18, 8.61], "Mg43": [1.13, 6.76, 5.01], "Mg44": [1.37, 3.26, 5.03], "O45": [3.25, 1.27, 1.29], "O46": [4.48, 5.37, 9.58], "O47": [2.63, 7.43, 3.85], "O48": [1.04, 8.44, 9.01], "O49": [4.62, 4.54, 7.04], "O50": [3.19, 4.61, 4.5], "O51": [8.31, 3.09, 5.68], "O52": [8.67, 1.04, 7.57], "O53": [1.17, 0.63, 8.26], "O54": [7.57, 4.23, 0.18], "O55": [0.3, 1.49, 5.36], "O56": [2.46, 2.87, 9.02], "O57": [6.73, 2.59, 2.36], "O58": [9.47, 3.14, 2.0], "O59": [7.78, 7.21, 5.97], "O60": [6.44, 10.02, 9.43], "O61": [7.67, 7.18, 2.67], "O62": [0.44, 3.57, 6.93], "O63": [4.27, 2.52, 3.14], "O64": [5.5, 8.2, 1.16], "O65": [8.5, 9.8, 5.03], "O66": [2.54, 6.92, 0.66], "O67": [5.88, 3.38, 5.03], "O68": [8.71, 8.76, 7.62], "O69": [2.98, 9.26, 1.77], "O70": [1.73, 5.55, 8.79], "O71": [5.24, 2.89, 0.17], "O72": [3.17, 2.18, 5.63], "O73": [6.64, 7.19, 8.77], "O74": [5.64, 0.32, 1.32], "O75": [7.9, 4.92, 7.66], "O76": [9.32, 6.39, 9.23], "O77": [0.14, 8.65, 1.71], "O78": [5.43, 0.59, 4.91], "O79": [5.48, 1.95, 7.55], "O80": [5.45, 5.27, 1.91], "O81": [2.43, 11.02, 3.89], "O82": [-0.14, 8.08, 4.34], "O83": [3.36, -0.14, 9.6], "O84": [0.92, 1.26, 0.61], "O85": [2.45, 7.29, 6.71], "O86": [10.0, 3.5, 9.45], "O87": [0.29, 0.18, 2.87], "O88": [7.74, 9.83, 1.75], "O89": [5.58, 6.46, 4.23], "O90": [3.52, 10.31, 6.87], "O91": [0.55, 9.61, 6.58], "O92": [10.09, 6.56, 6.64], "O93": [2.58, 4.32, 1.26], "O94": [8.13, 1.36, 0.19], "O95": [7.96, 1.1, 4.1], "O96": [-0.27, 6.12, 2.09], "O97": [4.14, 8.21, 8.82], "O98": [6.49, 10.28, 6.78], "O99": [9.13, 10.2, 9.5], "O100": [7.89, 4.6, 3.61], "O101": [4.93, 7.65, 6.36], "O102": [0.27, 4.95, 4.59], "O103": [1.63, 2.76, 3.06], "O104": [6.18, 9.08, 4.08], "W105": [9.44, 7.4, 2.66]}}, "gap_in_hse06_ev": 5.14, "gap_in_r2scan_ev": 4.09, "levels": [{"charges": "+3/+2", "above_valence_edge_in_hse06_ev": 2.23, "below_conduction_edge_in_hse06_ev": 2.9, "above_valence_edge_in_r2scan_ev": 1.49}, {"charges": "+2/+1", "above_valence_edge_in_hse06_ev": 3.17, "below_conduction_edge_in_hse06_ev": 1.97, "above_valence_edge_in_r2scan_ev": 2.38}, {"charges": "+1/0", "above_valence_edge_in_hse06_ev": 3.93, "below_conduction_edge_in_hse06_ev": 1.21, "above_valence_edge_in_r2scan_ev": 3.13}, {"charges": "0/−1", "above_valence_edge_in_hse06_ev": 4.61, "below_conduction_edge_in_hse06_ev": 0.53, "above_valence_edge_in_r2scan_ev": 3.72}], "vertical_levels": [{"from_charge": "+3", "to_charge": "+2", "above_valence_edge_in_hse06_ev": 3.69, "below_conduction_edge_in_hse06_ev": 1.45}, {"from_charge": "+2", "to_charge": "+3", "above_valence_edge_in_hse06_ev": 0.8, "below_conduction_edge_in_hse06_ev": 4.34}, {"from_charge": "+2", "to_charge": "+1", "above_valence_edge_in_hse06_ev": 4.83, "below_conduction_edge_in_hse06_ev": 0.31}, {"from_charge": "+1", "to_charge": "+2", "above_valence_edge_in_hse06_ev": 1.41, "below_conduction_edge_in_hse06_ev": 3.73}, {"from_charge": "+1", "to_charge": "0", "above_valence_edge_in_hse06_ev": 5.32, "below_conduction_edge_in_hse06_ev": -0.19, "notes_on_hse06": ["Here it lies within the conduction band."]}, {"from_charge": "0", "to_charge": "+1", "above_valence_edge_in_hse06_ev": 2.49, "below_conduction_edge_in_hse06_ev": 2.65}, {"from_charge": "−1", "to_charge": "0", "above_valence_edge_in_hse06_ev": 2.61, "below_conduction_edge_in_hse06_ev": 2.53}], "u_by_charge_in_hse06_ev": {"+2": 0.93, "+1": 0.76, "0": 0.68}, "states_in_hse06": [{"charge": "+3", "unpaired_electrons": 0, "lowest_of_the_charges_tried_at_fermi_levels": "below 2.23 eV", "formation_energy_in_r2scan_ev": -0.26, "correction_included_in_hse06_ev": 2.48, "bonds_of_the_added_W": "O at 1.76, O at 1.78, O at 1.79, O at 1.83, O at 2.22 Å", "other_minima": [{"uncorrected_energy_over_this_in_hse06_ev": 0.28, "unpaired_electrons": 0}], "unpaired_electrons_tried_in_either_method": [0], "starts": {"HSE06": 2, "r²SCAN": 10}, "largest_force_ev_per_angstrom": 0.012, "relaxed_positions_of_atoms_that_moved_over_0.15_angstrom": {"Al2": [6.48, 8.86, 2.36], "Al3": [4.01, 1.31, 4.41], "Al6": [9.35, 8.28, 5.96], "Al7": [4.27, 3.8, 5.56], "Al12": [5.41, 0.52, 6.74], "Al15": [3.17, 3.9, 2.8], "Al16": [6.24, 5.03, 3.5], "Al17": [9.71, 0.11, 4.15], "Al19": [6.97, 10.41, 5.02], "Al24": [7.0, 2.28, 4.29], "Al25": [9.55, 4.32, 3.13], "Al27": [8.06, 6.97, 7.96], "Mg31": [3.52, 7.57, 2.14], "Mg33": [0.5, 7.09, 0.27], "Mg38": [1.83, 9.35, 3.51], "Mg39": [6.66, 3.61, 6.85], "O51": [8.19, 3.0, 5.57], "O54": [7.52, 4.28, 0.31], "O58": [9.42, 2.98, 2.08], "O61": [7.4, 7.35, 2.29], "O64": [5.24, 8.44, 1.12], "O65": [8.61, 9.61, 5.02], "O67": [5.93, 3.76, 4.81], "O69": [2.73, 9.36, 1.76], "O72": [3.26, 2.32, 5.67], "O77": [-0.33, 8.37, 1.59], "O78": [5.71, 0.96, 4.9], "O79": [5.58, 2.06, 7.49], "O80": [5.14, 4.88, 2.12], "O81": [2.56, 11.1, 3.99], "O82": [-0.41, 7.77, 4.26], "O87": [0.5, -0.08, 2.91], "O90": [3.66, 10.41, 6.72], "O95": [8.1, 0.88, 4.08], "O96": [-0.2, 5.86, 2.01], "O100": [8.05, 5.22, 3.42], "W105": [9.1, 6.99, 2.6]}}, {"charge": "+2", "unpaired_electrons": 1, "carriers": "on or beside the defect", "lowest_of_the_charges_tried_at_fermi_levels": "above 2.23 eV and below 3.17 eV", "formation_energy_in_r2scan_ev": 1.23, "correction_included_in_hse06_ev": 1.21, "bonds_of_the_added_W": "O at 1.80, O at 1.85, O at 1.87, O at 1.89, O at 2.33 Å", "atoms_with_most_spin": [{"atom": "W105", "spin": 0.72}], "other_minima": [{"uncorrected_energy_over_this_in_hse06_ev": 0.08, "unpaired_electrons": 1}], "unpaired_electrons_tried_in_either_method": [1], "starts": {"HSE06": 2, "r²SCAN": 12}, "largest_force_ev_per_angstrom": 0.021, "relaxed_positions_of_atoms_that_moved_over_0.15_angstrom": {"Al2": [6.52, 8.76, 2.32], "Al6": [9.39, 8.3, 5.94], "Al12": [5.4, 0.51, 6.72], "Al15": [3.19, 3.89, 2.8], "Al16": [6.25, 5.01, 3.52], "Al17": [9.7, 0.14, 4.14], "Al19": [6.96, 10.4, 4.99], "Al24": [6.99, 2.28, 4.29], "Al25": [9.55, 4.42, 3.09], "Mg31": [3.51, 7.59, 2.14], "Mg38": [1.68, 9.28, 3.44], "Mg39": [6.65, 3.6, 6.85], "O51": [8.16, 2.98, 5.6], "O58": [9.42, 3.03, 2.1], "O61": [7.42, 7.27, 2.13], "O64": [5.23, 8.44, 1.11], "O65": [8.61, 9.65, 5.03], "O67": [5.91, 3.73, 4.82], "O69": [2.73, 9.36, 1.74], "O77": [-0.17, 8.44, 1.67], "O78": [5.69, 0.93, 4.88], "O80": [5.13, 4.85, 2.14], "O82": [-0.25, 7.9, 4.33], "O87": [0.46, -0.02, 2.91], "O90": [3.65, 10.4, 6.71], "O95": [8.08, 0.88, 4.06], "O96": [-0.19, 5.92, 1.99], "O100": [8.04, 5.2, 3.56], "W105": [9.12, 7.08, 2.7]}}, {"charge": "+1", "unpaired_electrons": 0, "carriers": "on or beside the defect", "lowest_of_the_charges_tried_at_fermi_levels": "above 3.17 eV and below 3.93 eV", "formation_energy_in_r2scan_ev": 3.61, "correction_included_in_hse06_ev": 0.43, "bonds_of_the_added_W": "O at 1.79, O at 1.85, O at 1.89, O at 1.91 Å", "other_minima": [{"uncorrected_energy_over_this_in_hse06_ev": 0.03, "unpaired_electrons": 2}, {"uncorrected_energy_over_this_in_hse06_ev": 0.11, "unpaired_electrons": 2}], "unpaired_electrons_tried_in_either_method": [0, 2], "starts": {"HSE06": 3, "r²SCAN": 18}, "largest_force_ev_per_angstrom": 0.009, "relaxed_positions_of_atoms_that_moved_over_0.15_angstrom": {"Al11": [5.7, 4.47, 0.52], "Al16": [6.09, 4.96, 3.57], "Al25": [9.45, 4.67, 2.98], "Mg33": [0.5, 7.11, 0.31], "Mg38": [1.87, 9.16, 3.32], "O61": [7.66, 7.27, 2.94], "O64": [5.56, 8.05, 1.17], "O67": [5.85, 3.63, 4.84], "O77": [0.37, 8.56, 1.7], "O79": [5.45, 2.06, 7.43], "O80": [5.06, 4.87, 2.12], "O82": [0.01, 8.34, 4.38], "O92": [10.17, 6.59, 6.52], "O96": [-0.51, 6.13, 1.77]}}, {"charge": "0", "unpaired_electrons": 1, "carriers": "on or beside the defect", "lowest_of_the_charges_tried_at_fermi_levels": "above 3.93 eV and below 4.61 eV", "formation_energy_in_r2scan_ev": 6.74, "bonds_of_the_added_W": "O at 1.81, O at 1.95, O at 1.97, O at 2.00 Å", "atoms_with_most_spin": [{"atom": "W105", "spin": 0.75}], "other_minima": [{"uncorrected_energy_over_this_in_hse06_ev": 0.1, "unpaired_electrons": 3}], "unpaired_electrons_tried_in_either_method": [1, 3], "starts": {"HSE06": 2, "r²SCAN": 16}, "largest_force_ev_per_angstrom": 0.019, "relaxed_positions_of_atoms_that_moved_over_0.15_angstrom": {"Al16": [6.12, 4.98, 3.57], "Al25": [9.49, 4.69, 3.0], "Mg39": [6.65, 3.57, 6.82], "Mg40": [9.61, 9.89, 1.25], "Mg43": [1.02, 6.72, 4.86], "O61": [7.52, 7.2, 2.89], "O67": [5.86, 3.63, 4.84], "O77": [0.4, 8.53, 1.75], "O79": [5.45, 2.07, 7.41], "O80": [5.1, 4.88, 2.13], "O82": [0.01, 8.37, 4.34], "O92": [10.16, 6.59, 6.51], "O96": [-0.36, 6.02, 1.72], "W105": [9.32, 7.26, 2.74]}}, {"charge": "−1", "unpaired_electrons": 2, "carriers": "on or beside the defect", "lowest_of_the_charges_tried_at_fermi_levels": "above 4.61 eV", "formation_energy_in_r2scan_ev": 10.46, "correction_included_in_hse06_ev": -0.09, "bonds_of_the_added_W": "O at 1.85, O at 1.92, O at 1.96, Al at 2.73 Å", "atoms_with_most_spin": [{"atom": "W105", "spin": 1.55}, {"atom": "O82", "spin": 0.11, "from_the_added_atom_angstrom": 1.9, "bonds": "Al at 1.87, W at 1.92, Mg at 1.96, Mg at 2.15 Å"}, {"atom": "O61", "spin": 0.1, "from_the_added_atom_angstrom": 2.0, "bonds": "Al at 1.78, Al at 1.80, W at 1.96 Å"}], "other_minima": [{"uncorrected_energy_over_this_in_hse06_ev": 0.08, "unpaired_electrons": 2}, {"uncorrected_energy_over_this_in_hse06_ev": 0.39, "unpaired_electrons": 4}], "unpaired_electrons_tried_in_either_method": [0, 2, 4], "starts": {"HSE06": 3, "r²SCAN": 14}, "largest_force_ev_per_angstrom": 0.026, "relaxed_positions_of_atoms_that_moved_over_0.15_angstrom": {"Al6": [9.44, 8.52, 5.91], "Al16": [6.51, 5.62, 3.11], "Al25": [9.58, 4.83, 2.85], "Mg30": [1.94, 0.47, 6.45], "Mg33": [0.53, 6.93, 0.43], "Mg35": [9.01, 5.01, 5.77], "Mg38": [1.83, 9.19, 3.51], "Mg41": [0.73, 3.48, 1.27], "O58": [9.33, 3.05, 2.29], "O61": [7.4, 7.07, 2.51], "O77": [0.02, 8.45, 1.57], "O82": [0.11, 8.33, 4.47], "O91": [0.59, 9.71, 6.69], "O93": [2.71, 4.23, 1.23], "O96": [0.08, 5.34, 1.38], "W105": [9.27, 7.55, 2.86]}}]}